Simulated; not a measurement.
{"series": "N replaced by 2 O, on bare HfN(100)", "what_changes": "the coverage", "about": "These values are gathered from the members' own records, and the series may have further members that aren't given here. A pair of members is compared in the methods that have both. The methods disagree on it if two put it in opposite orders, each by more than any stated margin, and it's otherwise too close to tell if one is within that margin. Signs are counted likewise. A percentage is null where the mean size is within the margin. Agreement between methods doesn't show that they're right.", "quantities": [{"quantity": "the mean energy of N(surface) + 2 H₂O(g) → 2 O(surface) + NH₃(g) + 1/2 H₂(g), in eV", "methods_and_checks": ["r²SCAN+rVV10, on the lowest structures that a search on learned potentials and DFT's relaxations found. A mean or a change counts from the starting surface. RPBE and rev-vdW-DF2 are single points on the r²SCAN+rVV10 structures and lattice, and of those only rev-vdW-DF2 has dispersion. The cell keeps the untreated lattice, so a modified layer can be strained. Energies have no zero-point, thermal or spin–orbit terms, and none is a barrier. These values haven't been checked against measurements."], "members": [{"member": "1.2 per nm², or 1/8 for each (1×1) cell of the unreconstructed face", "note": "The added atoms lie on the surface, and break none of its back bonds.", "r²SCAN+rVV10": -1.95, "RPBE": -1.28, "rev-vdW-DF2": -1.64}, {"member": "2.5 per nm², or 1/4 for each (1×1) cell of the unreconstructed face", "note": "Back bonds broken in the cell, besides those of the atoms that were exchanged: 2. Added atoms that lie beneath a neighbour: 0. Atoms other than H, N, O, S and halogens that lie over 1.2 Å from the starting places that they best match: 1 Hf (up to 3.3 Å; 1 lifted by over 1.5 Å, and at most 2.2). Its own record lists a doubt.", "r²SCAN+rVV10": -2.29, "RPBE": -1.92, "rev-vdW-DF2": -1.89}, {"member": "4.9 per nm², or 1/2 for each (1×1) cell of the unreconstructed face", "note": "Back bonds broken in the cell, besides those of the atoms that were exchanged: 1. Added atoms that lie beneath a neighbour: 0. Atoms other than H, N, O, S and halogens that lie over 1.2 Å from the starting places that they best match: 1 Hf (up to 5.6 Å; 1 lifted by over 1.5 Å, and at most 2.4). New bonds among the surface's own atoms: 1 Hf–N.", "r²SCAN+rVV10": -3.03, "RPBE": -2.46, "rev-vdW-DF2": -2.7}, {"member": "7.4 per nm², or 3/4 for each (1×1) cell of the unreconstructed face", "note": "Back bonds broken in the cell, besides those of the atoms that were exchanged: 2. Added atoms that lie beneath a neighbour: 0. Atoms other than H, N, O, S and halogens that lie over 1.2 Å from the starting places that they best match: 2 Hf (up to 5.5 Å; 2 lifted by over 1.5 Å, and at most 2.3). New bonds among the surface's own atoms: 2 Hf–N. Its own record lists a doubt.", "r²SCAN+rVV10": -3.3, "RPBE": -2.7, "rev-vdW-DF2": -2.95}, {"member": "9.8 per nm², or 1 for each (1×1) cell of the unreconstructed face", "note": "Back bonds broken in the cell, besides those of the atoms that were exchanged: 5. Added atoms that lie beneath a neighbour: 6. Atoms other than H, N, O, S and halogens that lie over 1.2 Å from the starting places that they best match: 5 Hf (up to 2.9 Å; 3 lifted by over 1.5 Å, and at most 2.0). Its own record lists a doubt.", "r²SCAN+rVV10": -3.31, "RPBE": -2.76, "rev-vdW-DF2": -2.96}], "agreement": {"margin": 0.03, "all methods": {"on_each_member's_sign": {"agree": 5, "disagree": 0}, "on_each_pair's_order": {"agree": 9, "disagree": 0, "too_close_to_tell": 1}}, "RPBE against r²SCAN+rVV10": {"on_each_member's_sign": {"agree": 5, "disagree": 0}, "on_each_pair's_order": {"agree": 9, "disagree": 0, "too_close_to_tell": 1}, "mean_difference": 0.552, "mean_absolute_difference_as_percent_of_the_mean_size": 19.9, "mean_absolute_difference_in_changes_between_members_as_percent_of_their_mean_size": 17.4}, "rev-vdW-DF2 against r²SCAN+rVV10": {"on_each_member's_sign": {"agree": 5, "disagree": 0}, "on_each_pair's_order": {"agree": 9, "disagree": 0, "too_close_to_tell": 1}, "mean_difference": 0.348, "mean_absolute_difference_as_percent_of_the_mean_size": 12.5, "mean_absolute_difference_in_changes_between_members_as_percent_of_their_mean_size": 5.4}}}, {"quantity": "the change of the work function, in eV", "methods_and_checks": [{"for": ["1.2 per nm², or 1/8 for each (1×1) cell of the unreconstructed face"], "about": "r²SCAN+rVV10, on the lowest structures that a search on learned potentials and DFT's relaxations found. A mean or a change counts from the starting surface. RPBE and rev-vdW-DF2 are single points on the r²SCAN+rVV10 structures and lattice, and of those only rev-vdW-DF2 has dispersion. The cell keeps the untreated lattice, so a modified layer can be strained. Energies have no zero-point, thermal or spin–orbit terms, and none is a barrier. These values haven't been checked against measurements."}, {"for": ["2.5 per nm², or 1/4 for each (1×1) cell of the unreconstructed face", "4.9 per nm², or 1/2 for each (1×1) cell of the unreconstructed face", "7.4 per nm², or 3/4 for each (1×1) cell of the unreconstructed face", "9.8 per nm², or 1 for each (1×1) cell of the unreconstructed face"], "about": "r²SCAN+rVV10, on the lowest structures that a search on learned potentials and DFT's relaxations found. A mean or a change counts from the starting surface. RPBE and rev-vdW-DF2 are single points on the r²SCAN+rVV10 structures and lattice, and of those only rev-vdW-DF2 has dispersion. The cell keeps the untreated lattice, so a modified layer can be strained. Energies have no zero-point, thermal or spin–orbit terms, and none is a barrier. These values haven't been checked against measurements. A rebuilt layer's shift of levels depends on the structure that its search ended in, which all the methods share. In 76 such layers a second search moved it by a mean 22% (0.24 eV) in r²SCAN+rVV10, and by up to 2 eV, with a change of sign. It moved 78 plain overlayers' shifts by a mean 4%, and seven of those by 0.05 to 0.5 eV."}], "members": [{"member": "1.2 per nm², or 1/8 for each (1×1) cell of the unreconstructed face", "r²SCAN+rVV10": 0.41, "RPBE": 0.46, "rev-vdW-DF2": 0.42}, {"member": "2.5 per nm², or 1/4 for each (1×1) cell of the unreconstructed face", "note": "Its own record lists a doubt.", "r²SCAN+rVV10": 0.5, "RPBE": 0.61, "rev-vdW-DF2": 0.48}, {"member": "4.9 per nm², or 1/2 for each (1×1) cell of the unreconstructed face", "r²SCAN+rVV10": 0.93, "RPBE": 1.04, "rev-vdW-DF2": 0.9}, {"member": "7.4 per nm², or 3/4 for each (1×1) cell of the unreconstructed face", "note": "Its own record lists a doubt.", "r²SCAN+rVV10": 0.46, "RPBE": 0.64, "rev-vdW-DF2": 0.49}, {"member": "9.8 per nm², or 1 for each (1×1) cell of the unreconstructed face", "note": "Its own record lists a doubt.", "r²SCAN+rVV10": 0.24, "RPBE": 0.4, "rev-vdW-DF2": 0.26}], "agreement": {"margin": 0.03, "all methods": {"on_each_member's_sign": {"agree": 5, "disagree": 0}, "on_each_pair's_order": {"agree": 9, "disagree": 0, "too_close_to_tell": 1}}, "RPBE against r²SCAN+rVV10": {"on_each_member's_sign": {"agree": 5, "disagree": 0}, "on_each_pair's_order": {"agree": 9, "disagree": 0, "too_close_to_tell": 1}, "mean_difference": 0.122, "mean_absolute_difference_as_percent_of_the_mean_size": 24.0, "mean_absolute_difference_in_changes_between_members_as_percent_of_their_mean_size": 21.1}, "rev-vdW-DF2 against r²SCAN+rVV10": {"on_each_member's_sign": {"agree": 5, "disagree": 0}, "on_each_pair's_order": {"agree": 9, "disagree": 0, "too_close_to_tell": 1}, "mean_difference": 0.002, "mean_absolute_difference_as_percent_of_the_mean_size": 4.3, "mean_absolute_difference_in_changes_between_members_as_percent_of_their_mean_size": 10.9}}}, {"quantity": "the energy to take off Hf(g), in eV", "methods_and_checks": ["r²SCAN+rVV10. Each value is one local removal from the lowest structure that a search found, with ligands from within 5 Å. What stays behind was only relaxed, so a value is an upper bound, and can jump by several eV between members with the atom that was within reach and how well its hole heals. All the methods share those structures, so their agreement doesn't make such a jump a trend in etching. None has been checked against a measurement. RPBE and rev-vdW-DF2 are single points on the r²SCAN+rVV10 structures and lattice, and of those only rev-vdW-DF2 has dispersion. The cell keeps the untreated lattice, so a modified layer can be strained. Energies have no zero-point, thermal or spin–orbit terms, and none is a barrier."], "members": [{"member": "1.2 per nm², or 1/8 for each (1×1) cell of the unreconstructed face", "note": "Bonds cut: 4 Hf–N and 1 Hf–O.", "r²SCAN+rVV10": 7.92, "RPBE": 6.77, "rev-vdW-DF2": 7.96}, {"member": "2.5 per nm², or 1/4 for each (1×1) cell of the unreconstructed face", "note": "Bonds cut: 3 Hf–N and 1 Hf–O. Its own record lists a doubt.", "r²SCAN+rVV10": 7.13, "RPBE": 6.03, "rev-vdW-DF2": 7.16}, {"member": "4.9 per nm², or 1/2 for each (1×1) cell of the unreconstructed face", "note": "Bonds cut: 3 Hf–N and 2 Hf–O. Its own record lists a doubt.", "r²SCAN+rVV10": 6.63, "RPBE": 5.55, "rev-vdW-DF2": 6.82}, {"member": "7.4 per nm², or 3/4 for each (1×1) cell of the unreconstructed face", "note": "Bonds cut: 3 Hf–N and 3 Hf–O. Its own record lists a doubt.", "r²SCAN+rVV10": 6.85, "RPBE": 5.39, "rev-vdW-DF2": 6.97}, {"member": "9.8 per nm², or 1 for each (1×1) cell of the unreconstructed face", "note": "Bonds cut: 5 Hf–O. Its own record lists a doubt.", "r²SCAN+rVV10": 7.81, "RPBE": 6.44, "rev-vdW-DF2": 7.82}], "agreement": {"margin": 0.03, "all methods": {"on_each_member's_sign": {"agree": 5, "disagree": 0}, "on_each_pair's_order": {"agree": 9, "disagree": 1}}, "RPBE against r²SCAN+rVV10": {"on_each_member's_sign": {"agree": 5, "disagree": 0}, "on_each_pair's_order": {"agree": 9, "disagree": 1}, "mean_difference": -1.23, "mean_absolute_difference_as_percent_of_the_mean_size": 17.0, "mean_absolute_difference_in_changes_between_members_as_percent_of_their_mean_size": 29.1}, "rev-vdW-DF2 against r²SCAN+rVV10": {"on_each_member's_sign": {"agree": 5, "disagree": 0}, "on_each_pair's_order": {"agree": 10, "disagree": 0}, "mean_difference": 0.078, "mean_absolute_difference_as_percent_of_the_mean_size": 1.1, "mean_absolute_difference_in_changes_between_members_as_percent_of_their_mean_size": 12.7}}}, {"quantity": "the energy to take off HfO₂(g), in eV", "methods_and_checks": ["r²SCAN+rVV10. Each value is one local removal from the lowest structure that a search found, with ligands from within 5 Å. What stays behind was only relaxed, so a value is an upper bound, and can jump by several eV between members with the atom that was within reach and how well its hole heals. All the methods share those structures, so their agreement doesn't make such a jump a trend in etching. None has been checked against a measurement. RPBE and rev-vdW-DF2 are single points on the r²SCAN+rVV10 structures and lattice, and of those only rev-vdW-DF2 has dispersion. The cell keeps the untreated lattice, so a modified layer can be strained. Energies have no zero-point, thermal or spin–orbit terms, and none is a barrier."], "members": [{"member": "1.2 per nm², or 1/8 for each (1×1) cell of the unreconstructed face", "note": "Bonds cut: 4 Hf–N and 5 Hf–O. It had 2 of its 2 ligands already.", "r²SCAN+rVV10": 9.49, "RPBE": 7.1, "rev-vdW-DF2": 8.9}, {"member": "2.5 per nm², or 1/4 for each (1×1) cell of the unreconstructed face", "note": "Bonds cut: 1 Hf–N and 3 Hf–O. It had 2 of its 2 ligands already. With the rest in its lowest known form it would be 8.10 eV in r²SCAN+rVV10. Its own record lists a doubt.", "r²SCAN+rVV10": 8.8, "RPBE": 6.88, "rev-vdW-DF2": 7.95}, {"member": "4.9 per nm², or 1/2 for each (1×1) cell of the unreconstructed face", "note": "Bonds cut: 3 Hf–N and 5 Hf–O. It had 2 of its 2 ligands already. Its own record lists a doubt.", "r²SCAN+rVV10": 10.14, "RPBE": 7.68, "rev-vdW-DF2": 9.45}, {"member": "7.4 per nm², or 3/4 for each (1×1) cell of the unreconstructed face", "note": "Bonds cut: 1 Hf–N and 4 Hf–O. It had 2 of its 2 ligands already. Its own record lists a doubt.", "r²SCAN+rVV10": 9.52, "RPBE": 7.25, "rev-vdW-DF2": 8.67}, {"member": "9.8 per nm², or 1 for each (1×1) cell of the unreconstructed face", "note": "Bonds cut: 5 Hf–O. It had 2 of its 2 ligands already. Its own record lists a doubt.", "r²SCAN+rVV10": 10.15, "RPBE": 8.05, "rev-vdW-DF2": 9.45}], "agreement": {"margin": 0.03, "all methods": {"on_each_member's_sign": {"agree": 5, "disagree": 0}, "on_each_pair's_order": {"agree": 8, "disagree": 1, "too_close_to_tell": 1}}, "RPBE against r²SCAN+rVV10": {"on_each_member's_sign": {"agree": 5, "disagree": 0}, "on_each_pair's_order": {"agree": 8, "disagree": 0, "too_close_to_tell": 2}, "mean_difference": -2.23, "mean_absolute_difference_as_percent_of_the_mean_size": 23.2, "mean_absolute_difference_in_changes_between_members_as_percent_of_their_mean_size": 40.9}, "rev-vdW-DF2 against r²SCAN+rVV10": {"on_each_member's_sign": {"agree": 5, "disagree": 0}, "on_each_pair's_order": {"agree": 8, "disagree": 0, "too_close_to_tell": 2}, "mean_difference": -0.736, "mean_absolute_difference_as_percent_of_the_mean_size": 7.7, "mean_absolute_difference_in_changes_between_members_as_percent_of_their_mean_size": 20.3}}}, {"quantity": "the energy to take off NO(g), in eV", "methods_and_checks": ["r²SCAN+rVV10. Each value is one local removal from the lowest structure that a search found, with ligands from within 5 Å. What stays behind was only relaxed, so a value is an upper bound, and can jump by several eV between members with the atom that was within reach and how well its hole heals. All the methods share those structures, so their agreement doesn't make such a jump a trend in etching. None has been checked against a measurement. RPBE and rev-vdW-DF2 are single points on the r²SCAN+rVV10 structures and lattice, and of those only rev-vdW-DF2 has dispersion. The cell keeps the untreated lattice, so a modified layer can be strained. Energies have no zero-point, thermal or spin–orbit terms, and none is a barrier."], "members": [{"member": "1.2 per nm², or 1/8 for each (1×1) cell of the unreconstructed face", "note": "Bonds cut: 5 Hf–N and 2 Hf–O. It had none of its 1 ligand, and took 1 from other atoms.", "r²SCAN+rVV10": 9.37, "RPBE": 7.78, "rev-vdW-DF2": 8.78}, {"member": "2.5 per nm², or 1/4 for each (1×1) cell of the unreconstructed face", "note": "Bonds cut: 5 Hf–N and 2 Hf–O. It had none of its 1 ligand, and took 1 from other atoms. Its own record lists a doubt.", "r²SCAN+rVV10": 10.9, "RPBE": 9.07, "rev-vdW-DF2": 10.14}, {"member": "4.9 per nm², or 1/2 for each (1×1) cell of the unreconstructed face", "note": "Bonds cut: 6 Hf–N and 2 Hf–O. It had none of its 1 ligand, and took 1 from other atoms. Its own record lists a doubt.", "r²SCAN+rVV10": 10.35, "RPBE": 8.62, "rev-vdW-DF2": 9.62}, {"member": "7.4 per nm², or 3/4 for each (1×1) cell of the unreconstructed face", "note": "Bonds cut: 6 Hf–N and 2 Hf–O. It had none of its 1 ligand, and took 1 from other atoms. Its own record lists a doubt.", "r²SCAN+rVV10": 10.99, "RPBE": 9.19, "rev-vdW-DF2": 10.39}, {"member": "9.8 per nm², or 1 for each (1×1) cell of the unreconstructed face", "note": "Bonds cut: 5 Hf–N and 3 Hf–O. It had none of its 1 ligand, and took 1 from other atoms. Its own record lists a doubt.", "r²SCAN+rVV10": 11.98, "RPBE": 10.11, "rev-vdW-DF2": 11.35}], "agreement": {"margin": 0.03, "all methods": {"on_each_member's_sign": {"agree": 5, "disagree": 0}, "on_each_pair's_order": {"agree": 10, "disagree": 0}}, "RPBE against r²SCAN+rVV10": {"on_each_member's_sign": {"agree": 5, "disagree": 0}, "on_each_pair's_order": {"agree": 10, "disagree": 0}, "mean_difference": -1.76, "mean_absolute_difference_as_percent_of_the_mean_size": 16.5, "mean_absolute_difference_in_changes_between_members_as_percent_of_their_mean_size": 11.3}, "rev-vdW-DF2 against r²SCAN+rVV10": {"on_each_member's_sign": {"agree": 5, "disagree": 0}, "on_each_pair's_order": {"agree": 10, "disagree": 0}, "mean_difference": -0.662, "mean_absolute_difference_as_percent_of_the_mean_size": 6.2, "mean_absolute_difference_in_changes_between_members_as_percent_of_their_mean_size": 8.0}}}]}